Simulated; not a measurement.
{"formula": "Ho2(C2O4)(HPO3)2·4H2O", "space_group": "P-1", "property": "large polarons", "method": {"name": "r²SCAN, by Fröhlich's model and Feynman's solution of it, from the band masses, the Born charges and the vibrations at Γ", "program": "our DFT code", "known_error": "In our tests on six simple semiconductors and halides, the electrons' coupling lay within 20% of the value that follows from measurements in five (listed by Devreese, arXiv:cond-mat/0004497) and was half of it in CuCl (whose measured phonon we took from memory), and holes, edges of d or f bands and compounds of Pb, Bi or Po weren't tested; none of those tests used our PAW files with 4f in the core."}, "notes": ["With 4f held in the core, the band edges are those of the other electrons, and the real crystal may have a 4f level between them.", "Masses are in electron masses, at the polar phonons' energy from each band edge, and α is the Fröhlich coupling. The model leaves out short-range forces, which can trap a carrier whatever its α.", "Here k is in the reciprocal vectors of the cell that is given.", "The remaining notes are on the crystal's structure and ground state.", "Ho is calculated as trivalent, with its 4f electrons held in the core, so their moment and levels are left out. Its PAW file is pslibrary's, regenerated with an added f projector that was set by agreement with VASP.", "The gap in r²SCAN is usually too narrow, but the 4f levels that are left out, above all Pr's and Tb's, can really lie inside a wide gap, and make the real one narrower still."], "values": {"electron_frohlich_coupling": 11.7, "electron_polaron_binding_meV": null, "electron_polaron_mass_m_e": null, "hole_frohlich_coupling": 12.3, "hole_polaron_binding_meV": null, "hole_polaron_mass_m_e": null, "mean_longitudinal_polar_phonon_meV": 57}, "structure": {"cell": {"a": 6.418, "b": 6.822, "c": 7.514, "alpha": 110.7, "beta": 94.67, "gamma": 90.93}, "sites": [["Ho", "2i", 0.1234, 0.2214, 0.4339], ["H", "2i", 0.1663, 0.5163, 0.8183], ["H", "2i", 0.276, 0.3213, 0.8533], ["H", "2i", 0.3906, 0.7097, 0.2963], ["H", "2i", 0.5473, 0.1527, 0.932], ["H", "2i", 0.5426, 0.7629, 0.8721], ["C", "2i", 0.065, 0.9078, 0.0011], ["P", "2i", 0.3323, 0.747, 0.4797], ["O", "2i", 0.06, 0.7558, 0.8456], ["O", "2i", 0.1653, 0.9236, 0.1553], ["O", "2i", 0.1797, 0.5679, 0.4702], ["O", "2i", 0.1991, 0.9425, 0.5372], ["O", "2i", 0.2005, 0.3693, 0.7584], ["O", "2i", 0.4241, 0.2126, 0.993], ["O", "2i", 0.4685, 0.2296, 0.3898]], "relaxed_in": "r²SCAN", "starting_structure": "a measured one from the Crystallography Open Database"}, "ground_state": {"method": "r²SCAN", "program": "our DFT code", "energy_above_hull_meV_per_atom": 113, "magnetic_order_without_4f_moments": "none"}, "notes_on_the_results": {"notes": ["ε∞ is 2.60 and ε₀ is 6.07, and 1/ε∞ − 1/ε₀, as a mean over directions, is 0.218. The longitudinal polar modes that screen most lie between 23 and 147 meV. One mean stands for them only roughly.", "Electrons, at the zone-boundary point k = (0, 0.5, −0.5): the conductivity mass is 12, and α uses ⟨√m⟩² = 10. Summed over the polar modes, α is 11.68, and with a mean phonon of 57 meV the length √(ħ/2mω) is 2.6 Å. The polaron is bound by 995 meV, and its mass is 3900. With the band's anisotropy, the coupling adds to the polaron's mass, to first order, as α = 13.80 would in a round band. By direction and band, the masses run from about 4.8 to 48 or more, so one mass stands for them only roughly. The polaron's binding and mass count as no value, since so strongly coupled a carrier may well trap itself and hop, which a large polaron's model doesn't describe. Many carriers would lie further from the edge than the band was followed, so the conductivity mass and the polaron's mass are rough.", "Holes, at the zone-boundary point k = (0.5, −0.5, 0): the conductivity mass is 12, and α uses ⟨√m⟩² = 11. Summed over the polar modes, α is 12.26, and with a mean phonon of 58 meV the length √(ħ/2mω) is 2.4 Å. The polaron is bound by 1090 meV, and its mass is 5900. With the band's anisotropy, the coupling adds to the polaron's mass, to first order, as α = 16.59 would in a round band. By direction and band, the masses run from about 3.1 to 61 or more, so one mass stands for them only roughly. The polaron's binding and mass count as no value, since so strongly coupled a carrier may well trap itself and hop, which a large polaron's model doesn't describe. Many carriers would lie further from the edge than the band was followed, so the conductivity mass and the polaron's mass are rough.", "Each band within 0.12 eV of an edge is calculated out to 0.4 Å⁻¹ from it, and interpolated smoothly between the calculated directions. The conductivity mass is from the carriers' mean squared speed in those bands, by Boltzmann's weights. Their kT is set to two fifths of the phonons' energy, so that a parabolic band's current would be carried at that energy.", "For the coupling and the range of masses, a band is taken as a parabola in each direction, which understates α and the polaron's mass where it flattens further out. Where it doesn't reach the phonons' energy, the parabola is fitted where it comes nearest to that, and is rough. In the coupling, a split-off band counts by its Boltzmann factor at 300 K, or is left out if it's over 0.04 eV away and flat in some direction. A polaron's mass is the conductivity mass times the factor that Feynman's whole solution gives for the ellipsoid that best fits its band."]}, "run_times": {"this_property": ["Our DFT code, r²SCAN DFPT Γ-point phonons, permittivity and Born charges with their ground state (30 atoms, 36 k-points): 16 min on 16 vCPUs (Intel Xeon).", "Our DFT code, r²SCAN single point with band energies, 2 runs (30 atoms, 36 k-points, bands at 189 k-points): 15 to 20 s each on 16 vCPUs (Intel Xeon).", "Together these used 4.5 vCPU-hours."]}}